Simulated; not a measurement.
{"property": "hyperfine couplings of a paramagnetic defect, as ESR and ENDOR would see them", "host": "monoclinic ZrO₂", "formula": "ZrO2", "defect": "Ga on a site of Zr", "symbol": "Ga_Zr", "charge": 2, "spin_S": "3/2", "method": "Every coupling is calculated by DFT, and not measured, in the plane-wave PAW program VASP 6.6.1 (a patched build), with the tensors as in Szász, Hornos, Marsman and Gali (Phys. Rev. B 88, 075202). Each is under its method's name: the screened hybrid HSE06; DD-PBE0, an unscreened hybrid with a share of 1/ε∞ = 0.206 of exact exchange (with ε∞ from r²SCAN in our DFT code); the meta-GGA r²SCAN; or the GGA PBEsol. With less exact exchange a trapped carrier tends to spread further. The cell has 144 sites, on r²SCAN's lattice from our DFT code, with the Γ point alone, a cutoff of 405 eV and the PAW files Ga_d_GW, O and Zr_sv_GW. The starting structure and the spin came from an earlier search over sites, shapes and spins, in r²SCAN and HSE06 in our DFT code. HSE06 relaxed it at that spin, aiming at forces under 0.05 eV/Å. Each method was then made self-consistent at that one structure and spin, from HSE06's orbitals. The contact term includes VASP's perturbative term for the core's polarisation at O, which VASP finds with a GGA's potential in every method. It leaves out the frozen core's polarisation at Ga and Zr. No zero-field splitting is given, since this method can't give one for spins on heavier atoms or on separate anions. The calculation is scalar-relativistic, with no spin–orbit coupling, and so has no g shift and no orbital term. It has no vibrations either. Nuclear spins, moments and abundances are from EasySpin's table, after Stone (IAEA INDC(NDS)-0658 and 0650).", "lab_check": "For nuclei other than transition-metal guests' own, the method passed its check against 73 measured couplings of 45 centres: HSE06's median error in a coupling's size was 7%, with 65 within 30%. DD-PBE0's was 7%, r²SCAN's 10% and PBEsol's 19%. HSE06's median error in 16 measured quadrupole couplings' sizes was 8%, and 58 of 71 centres had the point group of their source's model. Signs weren't checked, and many of the measured values were read from abstracts or from others' tables. Another 8 measured centres have no finished calculation.", "known_error": "In tests in HSE06 on a few centres, the largest coupling of the atom with the most spin changed by up to 7% in a cell twice as large (5 centres, in SiC, AlN, Si₃N₄ and HfO₂), by up to 3% with a higher cutoff and finer grids (9 centres), and by under 1% when relaxed further (10). In the first two of those tests, weaker couplings changed by up to 11% and 6%. All of those were at the Γ point. For five more centres in smaller cells of InGaZnO₄, In₂O₃ and ZnO, three of them at a mean-value point, the higher cutoff and finer grids changed none by over 4%. In narrower gaps the spin reaches further, and the errors are larger: for Se⁺ in Si, in PBEsol, 512 sites on a mesh changed the nearest Si's coupling by about 20%, and a weaker one by over a factor of two. Each PAW file was tested on a few small radicals or free ions, against all-electron X2C in PySCF in the same functional, with the coupling's operator by our own code. Each isotope below has VASP's error in a for the worst test with s-like spin, and for the worst with pure p or d spin, whose a comes from polarisation alone, where there was such a test. Those errors are percentages of the all-electron HSE06 value, and a positive one lies on the side away from zero. With p or d spin, much of r²SCAN's and PBEsol's difference from HSE06 in a is this error in the core's treatment, so b and the atoms' spins compare the functionals more fairly. The field gradients weren't tested in that way. Quadrupole couplings of B, Zn, Ga, Ge and In may be somewhat off. Searching 61 defects again, with three times the random moves, found a lower state at 7 of their 183 stable charges (4%).", "definitions": "Couplings are for H = S·A·I, with the state's whole spin S, and include the sign of the isotope's magnetic moment. The isotropic part a is the contact term. The axial part b is half of the dipolar principal value of largest size, so an axial tensor has a + 2b along its axis and a − b across it. At g = 2, 28.0 MHz splits a line by 1 mT. Vzz is the electric field gradient's principal value of largest size, and η is |Vxx − Vyy|/|Vzz|. In the methods other than HSE06, b and Vzz are from the principal values whose axes lie nearest to HSE06's. An atom's spin is the net spin, in electrons, of all the space that is nearer to it than to any other atom, so a vacancy's is shared among its neighbours. The parts by angular momentum are those within its PAW sphere, which misses much of a diffuse orbital and can take in some of a neighbour's. Places are in Å from the defect's middle. They and the axes are in the Cartesian frame of the primitive cell below. A small v is a vacancy.", "notes": ["The search met a lower state, at this charge or another, in which the host had rearranged further or another defect had formed. That state wasn't taken as a start.", "A small a of Zr is rough, and wasn't used in finding the point group. The couplings were calculated with VASP's fine grid doubled. "], "structure_in_HSE06": {"in_words": "One Ga lies 0.37 Å from a 7-fold site of Zr, with 5 O at 1.87 to 2.17 Å.", "atoms_as_element_x_y_z_spin": ["Ga 0.00 0.00 0.00 -0.01", "O -1.72 0.69 -0.24 0.06", "O 0.68 0.97 1.51 0.05", "O 1.04 1.27 -1.10 0.00", "O 1.24 -1.38 -0.67 0.09", "O -1.08 -1.68 0.84 0.93", "O -0.82 -0.97 -2.13 0.65", "O 1.26 -1.54 2.01 0.80", "O -0.46 -1.74 -4.27 0.30"]}, "spin_on_all_atoms_by_element": {"HSE06": {"Ga": -0.01, "O": 3.11, "Zr": -0.1}, "DD-PBE0": {"Ga": -0.01, "O": 3.11, "Zr": -0.1}, "r²SCAN": {"Ga": -0.01, "O": 3.12, "Zr": -0.1}, "PBEsol": {"Ga": -0.01, "O": 3.1, "Zr": -0.09}}, "isotopes": {"⁶⁹Ga": {"I": "3/2", "γ/2π_MHz/T": 10.248, "Q_barn": 0.171, "natural_abundance_percent": 60.108, "tests_on_radicals": {"with s-like spin": {"all_electron_a_in_HSE06_MHz": 1783, "VASP's_error_percent": {"HSE06": -1, "r²SCAN": -3, "PBEsol": 0}}, "with pure p spin": {"all_electron_a_in_HSE06_MHz": -310, "VASP's_error_percent": {"HSE06": 22, "r²SCAN": 31, "PBEsol": 5}}, "VASP's_error_in_b_in_HSE06_percent": -2}}, "¹⁷O": {"I": "5/2", "γ/2π_MHz/T": -5.774, "Q_barn": -0.0256, "natural_abundance_percent": 0.038, "tests_on_radicals": {"with s-like spin": {"all_electron_a_in_HSE06_MHz": -275, "VASP's_error_percent": {"HSE06": 3, "r²SCAN": 15, "PBEsol": 6}}, "with pure p spin": {"all_electron_a_in_HSE06_MHz": -58.8, "VASP's_error_percent": {"HSE06": 5, "r²SCAN": 69, "PBEsol": 19}}, "VASP's_error_in_b_in_HSE06_percent": 2}}, "⁹¹Zr": {"I": "5/2", "γ/2π_MHz/T": -3.975, "Q_barn": -0.176, "natural_abundance_percent": 11.22, "tests_on_radicals": {"with pure d spin": {"all_electron_a_in_HSE06_MHz": 241, "VASP's_error_percent": {"HSE06": 16, "r²SCAN": 58}}, "with s-like spin": {"all_electron_a_in_HSE06_MHz": -255, "VASP's_error_percent": {"HSE06": -12, "r²SCAN": -9, "PBEsol": -10}}, "VASP's_error_in_b_in_HSE06_percent": 0}}}, "about_the_shells": "No symmetry was imposed on the runs. The approximate point group has those of the crystal's operations that keep the nearby atoms within 0.07 Å (0.2 Å in a flexible network, if its bonds match), and the main spins and their couplings within 15%, in HSE06 or on a mesh if one was run. Spins and tensors are averaged over it, since the supercell and its k-point often have less symmetry than the defect. Where they split like nuclei by more than that, the group found is too low. A shell is the nuclei of one element that lie about as far from the defect's middle and whose principal values match within about 5% of the largest, by symmetry or by chance. Its values are their mean, and its place, neighbours and axis are those of one of them. Only the defect's own atoms, those with the most spin and the most strongly coupled are given, and none that lies nearly as close to the defect's image in the next cell. The values are for one frozen structure, whose spin can be gathered on fewer atoms than ESR finds. A real centre that hops or tunnels between like distortions shows their average, and one on another of the host's sites may differ.", "approximate_point_group": "C1", "shells": [{"nucleus": "⁶⁹Ga", "count": 1, "role": "the defect's own", "place_Å": "0.00 0.00 0.00", "from_the_nearest_atom_with_the_most_spin_Å": 2.17, "neighbours": "5 O at 1.87 to 2.17 Å", "spin_on_each_atom": {"HSE06": -0.012, "DD-PBE0": -0.011, "r²SCAN": -0.013, "PBEsol": -0.008}, "spin_in_its_sphere_in_HSE06": {"s": -0.007, "p": -0.011, "d": 0.001}, "isotropic_a_MHz": {"HSE06": -36.1, "DD-PBE0": -34.9, "r²SCAN": -35.0, "PBEsol": -28.8}, "axial_b_MHz": {"HSE06": 0.41, "DD-PBE0": 0.41, "r²SCAN": 0.44, "PBEsol": 0.49}, "principal_values_in_HSE06_MHz": [-36.8, -36.1, -35.3], "quadrupole_coupling_eQVzz/h_MHz": {"HSE06": -26.2, "DD-PBE0": -25.9, "r²SCAN": -24.7, "PBEsol": -22.8}, "η_in_HSE06": 0.59}, {"nucleus": "¹⁷O", "count": 1, "role": "the one with the most spin in HSE06", "place_Å": "-1.08 -1.68 0.84", "neighbours": "1 Ga at 2.17 Å and 2 Zr at 2.29 to 2.36 Å", "spin_on_each_atom": {"HSE06": 0.929, "DD-PBE0": 0.913, "r²SCAN": 0.865, "PBEsol": 0.717}, "spin_in_its_sphere_in_HSE06": {"s": 0.013, "p": 0.74}, "isotropic_a_MHz": {"HSE06": -17.4, "DD-PBE0": -16.0, "r²SCAN": -34.0, "PBEsol": -8.52}, "core's_part_of_a_in_HSE06_MHz": 39.3, "axial_b_MHz": {"HSE06": -42.6, "DD-PBE0": -41.8, "r²SCAN": -39.0, "PBEsol": -26.9}, "principal_values_in_HSE06_MHz": [-103, 27.7, 22.7], "axis_of_b_in_HSE06": "-0.57 0.68 0.46", "quadrupole_coupling_eQVzz/h_MHz": {"HSE06": -14.1, "DD-PBE0": -13.7, "r²SCAN": -12.5, "PBEsol": -7.39}, "η_in_HSE06": 0.2}, {"nucleus": "¹⁷O", "count": 1, "place_Å": "1.26 -1.54 2.01", "from_the_nearest_atom_with_the_most_spin_Å": 2.62, "neighbours": "3 Zr at 2.18 to 2.24 Å", "spin_on_each_atom": {"HSE06": 0.8, "DD-PBE0": 0.775, "r²SCAN": 0.708, "PBEsol": 0.556}, "spin_in_its_sphere_in_HSE06": {"s": 0.012, "p": 0.656}, "isotropic_a_MHz": {"HSE06": -16.0, "DD-PBE0": -14.5, "r²SCAN": -29.3, "PBEsol": -7.83}, "core's_part_of_a_in_HSE06_MHz": 34.8, "axial_b_MHz": {"HSE06": -40.6, "DD-PBE0": -39.5, "r²SCAN": -36.5, "PBEsol": -28.0}, "principal_values_in_HSE06_MHz": [-97.2, 24.9, 24.4], "axis_of_b_in_HSE06": "0.50 -0.50 0.71", "quadrupole_coupling_eQVzz/h_MHz": {"HSE06": -13.5, "DD-PBE0": -13.0, "r²SCAN": -11.6, "PBEsol": -8.15}, "η_in_HSE06": 0.03}, {"nucleus": "¹⁷O", "count": 1, "place_Å": "-0.82 -0.97 -2.13", "from_the_nearest_atom_with_the_most_spin_Å": 3.07, "neighbours": "2 Zr at 2.05 to 2.11 Å and 1 O at 2.30 Å", "spin_on_each_atom": {"HSE06": 0.646, "DD-PBE0": 0.627, "r²SCAN": 0.593, "PBEsol": 0.53}, "spin_in_its_sphere_in_HSE06": {"s": 0.011, "p": 0.541}, "isotropic_a_MHz": {"HSE06": -16.0, "DD-PBE0": -14.5, "r²SCAN": -26.6, "PBEsol": -8.99}, "core's_part_of_a_in_HSE06_MHz": 28.9, "axial_b_MHz": {"HSE06": -33.5, "DD-PBE0": -32.6, "r²SCAN": -30.8, "PBEsol": -25.9}, "principal_values_in_HSE06_MHz": [-83.0, 17.9, 17.1], "axis_of_b_in_HSE06": "0.08 0.10 0.99", "quadrupole_coupling_eQVzz/h_MHz": {"HSE06": -11.5, "DD-PBE0": -11.1, "r²SCAN": -10.2, "PBEsol": -8.45}, "η_in_HSE06": 0.24}, {"nucleus": "¹⁷O", "count": 1, "place_Å": "-0.46 -1.74 -4.27", "from_the_nearest_atom_with_the_most_spin_Å": 5.15, "neighbours": "3 Zr at 2.09 to 2.17 Å and 1 O at 2.30 Å", "spin_on_each_atom": {"HSE06": 0.299, "DD-PBE0": 0.307, "r²SCAN": 0.311, "PBEsol": 0.314}, "spin_in_its_sphere_in_HSE06": {"s": 0.008, "p": 0.258}, "isotropic_a_MHz": {"HSE06": -16.3, "DD-PBE0": -15.2, "r²SCAN": -20.3, "PBEsol": -10.6}, "core's_part_of_a_in_HSE06_MHz": 14.0, "axial_b_MHz": {"HSE06": -16.3, "DD-PBE0": -16.6, "r²SCAN": -16.6, "PBEsol": -16.0}, "principal_values_in_HSE06_MHz": [-48.9, -0.2, 0.18], "axis_of_b_in_HSE06": "-0.30 0.49 0.82", "quadrupole_coupling_eQVzz/h_MHz": {"HSE06": -4.47, "DD-PBE0": -4.62, "r²SCAN": -4.66, "PBEsol": -4.59}, "η_in_HSE06": 0.26}, {"nucleus": "¹⁷O", "count": 1, "place_Å": "2.92 -3.59 2.47", "from_the_nearest_atom_with_the_most_spin_Å": 4.72, "neighbours": "3 Zr at 2.06 to 2.14 Å", "spin_on_each_atom": {"HSE06": 0.063, "DD-PBE0": 0.069, "r²SCAN": 0.082, "PBEsol": 0.092}, "spin_in_its_sphere_in_HSE06": {"s": 0.002, "p": 0.056}, "isotropic_a_MHz": {"HSE06": -3.0, "DD-PBE0": -2.83, "r²SCAN": -4.2, "PBEsol": -2.11}, "core's_part_of_a_in_HSE06_MHz": 3.07, "axial_b_MHz": {"HSE06": -3.62, "DD-PBE0": -3.92, "r²SCAN": -4.44, "PBEsol": -4.58}, "principal_values_in_HSE06_MHz": [-10.2, 0.72, 0.52], "axis_of_b_in_HSE06": "-0.65 0.76 0.02", "quadrupole_coupling_eQVzz/h_MHz": {"HSE06": -0.56, "DD-PBE0": -0.64, "r²SCAN": -0.83, "PBEsol": -0.93}, "η_in_HSE06": 0.73}, {"nucleus": "¹⁷O", "count": 1, "place_Å": "0.68 0.97 1.51", "from_the_nearest_atom_with_the_most_spin_Å": 3.25, "neighbours": "1 Ga at 1.92 Å and 3 Zr at 2.22 to 2.47 Å", "spin_on_each_atom": {"HSE06": 0.049, "DD-PBE0": 0.052, "r²SCAN": 0.057, "PBEsol": 0.055}, "spin_in_its_sphere_in_HSE06": {"s": 0.001, "p": 0.044}, "isotropic_a_MHz": {"HSE06": -2.92, "DD-PBE0": -2.71, "r²SCAN": -3.39, "PBEsol": -1.61}, "core's_part_of_a_in_HSE06_MHz": 2.42, "axial_b_MHz": {"HSE06": -2.89, "DD-PBE0": -3.03, "r²SCAN": -3.2, "PBEsol": -2.8}, "principal_values_in_HSE06_MHz": [-8.71, -0.18, 0.12], "axis_of_b_in_HSE06": "-0.19 0.96 -0.19", "quadrupole_coupling_eQVzz/h_MHz": {"HSE06": -2.83, "DD-PBE0": -2.79, "r²SCAN": -2.58, "PBEsol": -2.43}, "η_in_HSE06": 0.43}, {"nucleus": "⁹¹Zr", "count": 1, "place_Å": "-0.50 -2.57 2.88", "from_the_nearest_atom_with_the_most_spin_Å": 2.29, "neighbours": "7 O at 2.02 to 2.29 Å", "spin_on_each_atom": {"HSE06": -0.022, "DD-PBE0": -0.022, "r²SCAN": -0.024, "PBEsol": -0.02}, "spin_in_its_sphere_in_HSE06": {"s": -0.004, "p": -0.001, "d": -0.016}, "isotropic_a_MHz": {"HSE06": 6.13, "DD-PBE0": 5.79, "r²SCAN": 5.72, "PBEsol": 4.56}, "axial_b_MHz": {"HSE06": -0.3, "DD-PBE0": -0.3, "r²SCAN": -0.32, "PBEsol": -0.28}, "principal_values_in_HSE06_MHz": [6.66, 6.21, 5.52], "axis_of_b_in_HSE06": "0.65 -0.50 -0.57", "quadrupole_coupling_eQVzz/h_MHz": {"HSE06": -45.3, "DD-PBE0": -45.1, "r²SCAN": -44.4, "PBEsol": -44.1}, "η_in_HSE06": 0.24}], "agreement_between_methods": {"about": "Each is against HSE06. The overlap is 1 − Σ|s − s′|/Σ(|s| + |s′|) over all atoms, and is 1 where their spins are the same. The counts and the mean are over the shells above that have a principal value of 5 MHz or more in HSE06, and the mean is of the changes' sizes, in the principal value whose axis lies nearest to that of HSE06's largest. DD-PBE0 has nearly HSE06's share of exact exchange in this host, so their agreement is little test.", "DD-PBE0": {"overlap_of_the_atoms'_spins": 0.98, "shells_with_the_same_sign_of_a": "8 of 8", "same_strongest_shell": true, "mean_change_in_the_largest_principal_value_percent": 3}, "r²SCAN": {"overlap_of_the_atoms'_spins": 0.93, "shells_with_the_same_sign_of_a": "8 of 8", "same_strongest_shell": true, "mean_change_in_the_largest_principal_value_percent": 10}, "PBEsol": {"overlap_of_the_atoms'_spins": 0.82, "shells_with_the_same_sign_of_a": "8 of 8", "same_strongest_shell": false, "mean_change_in_the_largest_principal_value_percent": 23}}, "host_crystal": {"space_group": "P2_1/c", "primitive_cell_Å": ["5.1534 0.0000 -0.0098", "0.0000 5.2249 0.0000", "-0.8617 0.0000 5.2606"], "supercell_matrix": [[-1, -2, -1], [1, -2, 1], [-2, 1, 1]], "nearest_image_Å": 12.5}, "run_times": ["a rough start in PBEsol or PBEsol+U, an HSE06 relaxation, and the couplings in HSE06 and then in the three other methods, in VASP (144 atoms): 11,019 s on 16 vCPUs (AMD EPYC)."]}